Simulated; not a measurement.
{"formula": "Ca5Pd", "space_group": "Pmma", "property": "optical response and colour of a metal", "method": {"name": "r²SCAN", "program": "dft", "known_error": "In our tests on 21 metals, its reflectance near 633 nm missed the measured one by 4 percentage points in the median, but by 19 to 28 in copper, TiN and AuAl₂, and in an earlier test by 38 in VN."}, "notes": ["The spectrum is that of independent particles, without local fields or spin–orbit coupling. The free electrons' damping isn't calculated, but taken as 0.1 eV. The transitions between bands are smeared by 0.1 eV, and their lifetimes, which would smooth peaks and dips, are left out.", "A reflectance is a flat surface's at normal incidence, and the colour is that of its mirror reflection in daylight. They and ε are means over polarisations. The film is free-standing and has that mean ε, and the sunlight is AM1.5G. The sphere is far smaller than the wavelength, and a value for a range is a mean over photon energy.", "The lowest plasmon is taken as the first energy at which ε₁ rises through zero with an ε₂ under 2, or under 5 if that zero is sharp. The strongest peak of energy loss can lie far higher. Over 8 eV ε₁ often grazes zero, so the plasmon can be many eV wide, and another zero could have counted. Its energy hasn't been tested against measurement."], "caution": "The crystal's structure or ground state is in some doubt; see the notes after the results.", "structure": {"cell": {"a": 10.825, "b": 4.303, "c": 9.158}, "sites": [["Ca", "2a", 0, 0, 0], ["Ca", "2e", 0.25, 0, 0.4013], ["Ca", "2f", 0.25, 0.5, 0.0477], ["Ca", "4j", 0.0782, 0.5, 0.6891], ["Pd", "2e", 0.25, 0, 0.8156]], "relaxed_in": "r²SCAN", "starting_structure": "a calculated one from the Alexandria database"}, "values": {"unscreened_plasma_energy_of_free_electrons_eV": 2.8, "least_unscreened_plasma_energy_over_polarisations_eV": 2.75, "polarisation_of_plasmon_and_onset": "none, as they are those of the mean ε", "lowest_plasmon_eV": 8.65, "interband_onset_eV": null, "reflectance_percent": {"450 nm": 52, "550 nm": 67, "633 nm": 73, "650 nm": 74}, "permittivity_at_633_nm": {"ε1": -8.4, "ε2": 5.0}, "interband_ε2": {"0.5 eV": 87, "0.75 eV": 40, "1 eV": 20, "1.25 eV": 14, "1.5 eV": 10, "2 eV": 4.7, "3 eV": 2.7, "5 eV": 2.7}, "plasmonic_quality_−ε1/ε2_at_633_nm": 1.7, "colour_CIELAB": {"L*": 86, "a*": -2, "b*": 14, "C*": 14}, "sunlight_absorbed_by_an_opaque_piece_percent": 29, "daylight_through_a_10_nm_film_percent": 61, "width_of_hyperbolic_range_eV": 0.0, "absorption_of_a_small_sphere_in_water_um2_per_um3": {"400 to 700 nm": 64, "700 to 1350 nm": 6.1}, "mean_interband_ε2_from_800_to_2500_nm": 29}, "ground_state": {"method": "r²SCAN", "program": "dft", "energy_above_hull_meV_per_atom": 34, "magnetic_order": "none"}, "notes_on_the_results": {"notes": ["The free electrons' plasma energy is 2.80 eV (2.8 along a, 2.7 along b and 2.9 along c). The mean ε₁ first rises through zero at 4.45 eV, but with an ε₂ of 2.5 that is too damped to count as a plasmon. With such a loss a zero counts only if its width is under a fifth of its energy, and this one's width is 1.90 eV. The lowest zero that is sharp, or has little loss, is the plasmon at 8.65 eV.", "The mean ε₂ of the transitions between bands is already over 1 at 0.3 eV, the lowest energy that is looked at, so no onset is given. A clear window, in which it stays under 1 just above the plasmon, is looked for only where the plasmon lies under 5 eV.", "At 633 nm, by axis, ε is −9.0 + 5.9i along a, −7.0 + 5.4i along b and −9.2 + 3.9i along c. Depending on the polarisation, it reflects 72% along a, 67% along b and 80% along c, a contrast of 12 points by the unrounded values.", "Between 0.5 and 5 eV, a small sphere of it in water absorbs with its most prominent peak at 2.65 eV, where its cross-section for each volume is 112 μm² per μm³ and ε is −3.3 + 2.1i for the polarisation that absorbs most. The sphere's plasmon needs ε₁ near −3.5 and a small ε₂.", "From 5.21 eV to 5.34 eV, ε₁ is negative for one polarisation and positive for another, and that is the widest of several such stretches. But to count as hyperbolic it has to be larger in size than ε₂ in both, and no such range is 0.05 eV wide. Within that stretch it comes nearest at 5.28 eV, where ε is −0.51 + 2.9i along a, −0.36 + 3.3i along b and 0.07 + 2.4i along c.", "The remaining notes are on the crystal's structure and ground state.", "The crystal lies 34 meV per atom above another structure of this formula, one built by analogy with a form of Ca₅Ni, in space group Pnma."]}, "run_times": {"this_property": ["r²SCAN single point with independent-particle optics (12 atoms, 144 k-points, 72-point k-mesh for the optics, 243 bands, k·p interpolation between the k-points): 2.9 min on 4 vCPUs (AMD EPYC)."]}}